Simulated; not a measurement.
{"formula": "CdSe", "space_group": "F-43m", "property": "point defect", "of": {"defect": "interstitial Cd"}, "method": {"name": "r²SCAN+rVV10 supercell at one k-point, searched from several starting structures in PBEsol, corrected for its size, and set against HSE06's band edges", "program": "VASP 6.6.1, with our DFT code for the band edges and the permittivity, and pydefect 0.10.1 for the correction", "known_error": "This sort of defect wasn't checked systematically, but donors' levels deeper than 0.1 eV were 0.4 eV from measured ones on average, and anion vacancies' 0.6 eV; formation energies were 0.5 eV off for Schottky and Frenkel pairs, nearly all in halides, and a like calculation of neutral oxygen vacancies was 0.8 eV off."}, "notes": ["Charges from +2 to 0 were calculated, in a supercell of 54 atoms whose images lie 12.9 Å apart. There, at one mean-value k-point, away from Γ, VASP relaxed eight defect structures with PBEsol, and then, with r²SCAN+rVV10, the best at each charge that the defect held. A relaxation stops, often at its first step in the second functional, once it is predicted to gain under 4 meV more in the first or 8 meV in the second, and that gain is counted. One that runs out of steps may have up to 50 meV left. The size correction (after Kumagai and Oba) uses a static permittivity of 9.9.", "Only the nearest neighbours are listed, so longer bonds may be left out."], "caution": "Some of these results are doubtful; see the notes after them.", "structure": {"cell": {"a": 6.101}, "sites": [["Cd", "4a", 0, 0, 0], ["Se", "4c", 0.25, 0.25, 0.25]], "relaxed_in": "r²SCAN+rVV10", "starting_structure": "a calculated one from the Materials Project"}, "values": {"host_band_gap_eV": 1.52, "stable_charges": [2, 1, 0], "further_charges_may_be_stable": true, "transition_levels": [{"charges": "+2/+1", "above_valence_band_eV": 1.46, "below_conduction_band_eV": 0.06, "kind": "shallow donor"}, {"charges": "+1/0", "above_valence_band_eV": 1.51, "below_conduction_band_eV": 0.01, "kind": "shallow donor"}], "formation_energy_with_fermi_level_at_valence_band_top_eV": {"+2": -1.04, "+1": 0.42, "0": 1.93}, "formation_energy_with_fermi_level_in_mid_gap_eV": 0.49, "growth_for_these_energies": {"favours_the_defect": "most", "chemical_potentials_from_elements_at_0_K_eV": {"Cd": 0.0}, "in_equilibrium_with": ["elemental Cd"]}, "opposite_growth": {"chemical_potentials_from_elements_at_0_K_eV": {"Cd": -1.45}, "in_equilibrium_with": ["elemental Se"], "adds_to_formation_energy_eV": 1.45}}, "ground_state": {"method": "r²SCAN+rVV10", "program": "our DFT code", "energy_above_hull_meV_per_atom": 0, "magnetic_order": "none"}, "notes_on_the_results": {"notes": ["Aligned by the mean electrostatic potential, HSE06's valence-band top lies 0.27 eV below r²SCAN+rVV10's, and its conduction-band bottom 0.25 eV above r²SCAN+rVV10's, whose gap is 1.01 eV with the supercell's settings. Unless it is said below, a deep level stays put while those edges move, so its depth changes by that edge's shift.", "The level (+2/+1) is shallow: no deeper state of its electron was found by a search that began in PBEsol, and a hydrogen-like model with a calculated band mass of 0.11 free-electron masses binds it by roughly 0.061 eV. The level (+1/0) is shallow: no deeper state of its electron was found by a search that began in PBEsol, and a hydrogen-like model with a calculated band mass of 0.11 free-electron masses binds it by roughly 0.015 eV.", "At a charge of +2, it has 4 Se at 2.66 Å and 6 Cd at 3.21 to 3.23 Å.", "At a charge of 0 it or the atoms near it can rearrange, but the best such structure that was found misses being stable by 0.47 eV where it comes nearest: it has 4 Cd at 2.83 Å and 6 Se at 2.96 to 3.23 Å.", "No run was made at a negative charge, since the search stops where PBEsol shows no level of the defect's own for more electrons, so such a state isn't ruled out.", "With the Fermi level less than 0.52 eV above the valence-band top its energy is below zero, so it would form until it had pushed the Fermi level back.", "The remaining notes are on the crystal's structure and ground state.", "At its size, the gap in r²SCAN+rVV10 is typically 20 to 40% too narrow, by our tests, and can be under half the real one."]}, "run_times": {"this_property": ["Our DFT code, r²SCAN single point, 2 runs (2 atoms): 3 s (6×6×6 k-mesh) and 4 s (9×9×9 k-mesh) on 4 vCPUs (Intel Xeon).", "Our DFT code, r²SCAN single point with band energies, 3 runs (2 atoms): from 3 s (6×6×6 k-mesh, bands at 2 k-points) to 4 s (7×7×7 k-mesh, bands at 4 k-points) on 4 vCPUs, summing to 11 s.", "Our DFT code, HSE06 single point with band energies (2 atoms, 7×7×7 k-mesh, bands at 1 k-point): 12 s on 16 vCPUs (AMD EPYC).", "Our DFT code, r²SCAN DFPT Γ-point phonons, permittivity and Born charges with their ground state (2 atoms, 7×7×7 k-mesh, 10×10×10 k-mesh for the density and further k-points of its own for the field's response): 19 s on 4 vCPUs (AMD EPYC).", "pydefect, finite-size charge corrections, 7 runs: 2 to 4 s each on 4 vCPUs, summing to 20 s.", "Its runs, timed or not, include those on the perfect crystal, and any on an element, but not those behind its hull of competing phases."]}}